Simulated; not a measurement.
{"series": "Core levels of the products of the adsorption of light diatomic gases on Si₀.₅Ge₀.₅(100)-(2×1), with one H on each dimer atom", "what_changes": "the molecule", "about": "These values are gathered from the members' own records, and the series may have further members that aren't given here. A pair of members is compared in the methods that have both. The methods disagree on it if two put it in opposite orders, each by more than any stated margin, and it's otherwise too close to tell if one is within that margin. Signs are counted likewise. A percentage is null where the mean size is within the margin. Agreement between methods doesn't show that they're right.", "quantities": [{"quantity": "O 1s binding energy from the clean face's vacuum level, in eV", "methods_and_checks": ["Plane-wave PAW DFT in VASP 6.6.1, as the difference of total energies with and without a core hole, corrected on a surface for the hole's periodic images. Each functional takes the same structure, which r²SCAN+rVV10 in our DFT code relaxed, mostly from a learned potential's proposal. Each element's binding energies are tied to one measured line, so the functionals' agreement on their size shows little, and it's their changes between members that test them. The runs have a frozen core, and on our test molecules r²SCAN's 2p shifts of Al, Si, P and S were on average 6 to 7% larger than all-electron PySCF's, by up to 0.6 eV, and some metals' were off by as large a share or more. A small shift whose initial- and final-state parts nearly cancel can be off by a larger one. A member with unlike atoms of an element gives the sort that its note names. Unless the quantity names an element, that atom can be of another element from one member to the next, as the one that binds comes first. Outside metals each face has its own zero, its vacuum level, so a change of binding energy between faces includes that of their potentials, and spectra wouldn't show it as it stands. Members can differ in their site and coverage, and their own records have the known errors."], "members": [{"member": "CO", "note": "1s of O in CO, bonded to C; its own record has a doubt. Its energy was slow to settle, probably as electrons drifted into a level that the hole pulls down, so every functional's value may include some or all of that transfer.", "r²SCAN": 535.61, "HSE06": 535.61, "PBEsol": 535.65}, {"member": "O2", "note": "1s of O in O2, bonded to O, and to Si of the surface; its own record has a doubt. Its energy was slow to settle, probably as electrons drifted into a level that the hole pulls down, so every functional's value may include some or all of that transfer.", "r²SCAN": 536.31, "HSE06": 536.48, "PBEsol": 536.31}], "agreement": {"margin": 0.1, "all methods": {"on_each_member's_sign": {"agree": 2, "disagree": 0}, "on_each_pair's_order": {"agree": 1, "disagree": 0}}, "HSE06 against r²SCAN": {"on_each_member's_sign": {"agree": 2, "disagree": 0}, "on_each_pair's_order": {"agree": 1, "disagree": 0}, "mean_difference": 0.085, "mean_absolute_difference_as_percent_of_the_mean_size": 0.0, "mean_absolute_difference_in_changes_between_members_as_percent_of_their_mean_size": 24.3}, "PBEsol against r²SCAN": {"on_each_member's_sign": {"agree": 2, "disagree": 0}, "on_each_pair's_order": {"agree": 1, "disagree": 0}, "mean_difference": 0.02, "mean_absolute_difference_as_percent_of_the_mean_size": 0.0, "mean_absolute_difference_in_changes_between_members_as_percent_of_their_mean_size": 5.7}}}, {"quantity": "shift from the substrate's own line, of a surface atom that the species has changed, in eV", "methods_and_checks": ["Plane-wave PAW DFT in VASP 6.6.1, as the difference of total energies with and without a core hole, corrected on a surface for the hole's periodic images. Each functional takes the same structure, which r²SCAN+rVV10 in our DFT code relaxed, mostly from a learned potential's proposal. Each element's binding energies are tied to one measured line, so the functionals' agreement on their size shows little, and it's their changes between members that test them. The runs have a frozen core, and on our test molecules r²SCAN's 2p shifts of Al, Si, P and S were on average 6 to 7% larger than all-electron PySCF's, by up to 0.6 eV, and some metals' were off by as large a share or more. A small shift whose initial- and final-state parts nearly cancel can be off by a larger one. A member with unlike atoms of an element gives the sort that its note names. Unless the quantity names an element, that atom can be of another element from one member to the next, as the one that binds comes first. Outside metals each face has its own zero, its vacuum level, so a change of binding energy between faces includes that of their potentials, and spectra wouldn't show it as it stands. Members can differ in their site and coverage, and their own records have the known errors."], "members": [{"member": "CO", "note": "2p3/2 of surface Si bonded to H, Si and Ge, and to C of the species", "r²SCAN": 0.26, "HSE06": 0.25, "PBEsol": 0.19}, {"member": "O2", "note": "2p3/2 of surface Si bonded to H and 2 Ge, and to O of the species", "r²SCAN": 0.99, "HSE06": 0.99, "PBEsol": 0.84}], "agreement": {"margin": 0.1, "all methods": {"on_each_member's_sign": {"agree": 2, "disagree": 0}, "on_each_pair's_order": {"agree": 1, "disagree": 0}}, "HSE06 against r²SCAN": {"on_each_member's_sign": {"agree": 2, "disagree": 0}, "on_each_pair's_order": {"agree": 1, "disagree": 0}, "mean_difference": -0.005, "mean_absolute_difference_as_percent_of_the_mean_size": 0.8, "mean_absolute_difference_in_changes_between_members_as_percent_of_their_mean_size": 1.4}, "PBEsol against r²SCAN": {"on_each_member's_sign": {"agree": 2, "disagree": 0}, "on_each_pair's_order": {"agree": 1, "disagree": 0}, "mean_difference": -0.11, "mean_absolute_difference_as_percent_of_the_mean_size": 17.6, "mean_absolute_difference_in_changes_between_members_as_percent_of_their_mean_size": 11.0}}}]}